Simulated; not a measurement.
{"material": "amorphous Si₆₁Y₃₉ oxynitride with 17% N", "nominal_atomic_percent": {"N": 10.62, "O": 51.84, "Si": 22.9, "Y": 14.64}, "how_its_cells_were_made": "The learned potential PET-MAD-S 1.6 cooled 6 melts of about 100 atoms (starting temperature 3900 to 4300 K) at 87 to 95 K/ps, with its pressure corrected to DFT's, to 45% of their starting temperature, and then to 300 K in a few ps. VASP, in r²SCAN+rVV10 without spin, then relaxed each glass's atoms and volume at 0 K. Springs kept the hot anions from pairing. So fast a quench leaves more disorder than a real glass has, and the composition may really crystallise or unmix.", "cell": "Number 2 of 6. One cell's values scatter about the glass's.", "atoms_in_the_cell": {"N": 10, "O": 52, "Si": 23, "Y": 14}, "structure": {"method": "A learned potential's quench, last relaxed in r²SCAN+rVV10 by our DFT code.", "cubic_cell_side_angstrom": 10.8, "positions_angstrom": {"N": [[4.29, 6.74, 6.37], [6.12, 2.57, 8.98], [10.45, 5.14, 0.15], [1.97, 7.48, 1.68], [4.43, 6.49, 1.03], [10.2, 2.19, 8.18], [3.96, 1.14, 7.93], [10.23, 1.42, 0.16], [0.27, 7.91, 10.25], [0.01, 9.63, 1.55]], "O": [[7.7, 4.52, 4.56], [7.68, 10.46, 0.78], [7.63, 8.82, 9.73], [1.8, 9.02, 8.03], [5.52, 5.15, 8.28], [8.73, 6.04, 8.67], [10.51, 10.4, 8.96], [3.98, 6.54, 3.82], [2.2, 9.63, 10.72], [1.71, 1.38, 9.35], [2.44, 4.76, 2.0], [6.64, 8.03, 7.27], [3.8, 4.02, 4.36], [9.71, 0.81, 2.75], [10.18, 2.87, 5.31], [7.02, 1.7, 3.56], [10.03, 3.48, 2.58], [9.53, 0.54, 6.09], [5.85, 9.31, 3.48], [1.36, 1.43, 6.44], [10.74, 7.88, 4.59], [5.22, 9.44, 0.33], [0.15, 5.21, 4.11], [5.98, 1.76, 0.78], [3.82, 2.49, 2.32], [6.33, 5.17, 2.6], [6.72, 0.88, 6.89], [0.54, 5.96, 8.5], [7.96, 9.33, 5.21], [2.98, 8.64, 4.74], [5.76, 4.36, 0.14], [2.24, 5.86, 10.34], [7.11, 6.97, 4.18], [4.56, 7.65, 8.8], [2.8, 3.59, 7.98], [8.93, 5.82, 2.36], [1.22, 10.53, 4.3], [10.03, 8.22, 7.8], [3.36, 10.36, 2.43], [1.61, 3.09, 3.9], [3.78, 2.68, 10.27], [6.1, 10.69, 9.13], [7.81, 3.83, 7.42], [3.4, 0.95, 4.49], [1.43, 1.16, 2.12], [8.38, 8.7, 2.81], [5.5, 3.39, 6.32], [7.07, 6.64, 0.55], [8.37, 3.75, 0.65], [4.42, 9.49, 7.03], [1.83, 6.35, 5.7], [10.02, 6.02, 6.29]], "Si": [[0.07, 1.19, 9.43], [5.01, 8.02, 7.21], [9.55, 4.59, 1.42], [0.28, 6.46, 5.11], [3.01, 2.22, 8.9], [2.8, 6.12, 1.15], [5.39, 2.84, 10.54], [7.71, 5.63, 3.4], [2.96, 3.62, 3.01], [6.62, 9.91, 10.51], [6.24, 3.79, 7.76], [9.96, 6.56, 7.78], [5.86, 5.68, 1.1], [5.68, 1.13, 8.12], [2.29, 0.4, 3.29], [7.23, 8.63, 3.94], [0.62, 6.2, 10.16], [3.19, 7.12, 5.11], [0.39, 8.93, 8.82], [10.58, 1.72, 6.57], [0.02, 0.56, 1.53], [0.07, 3.62, 3.98], [1.23, 8.7, 0.81]], "Y": [[5.44, 5.28, 4.92], [5.17, 0.85, 2.72], [8.04, 9.85, 7.28], [6.72, 6.82, 9.22], [9.99, 9.81, 4.03], [9.11, 3.79, 9.31], [3.29, 5.74, 8.27], [7.76, 2.4, 5.42], [8.16, 1.74, 1.58], [3.23, 2.62, 5.93], [2.5, 10.2, 6.14], [4.09, 8.34, 2.44], [3.74, 9.74, 9.36], [8.94, 8.42, 0.81]]}}, "density": {"method": "The volume that VASP's r²SCAN+rVV10 gave after the learned potential's quench.", "known_error": "It was 4% from the measured density (root mean square) in 45 oxide glasses and dense films.", "g_per_cm3": 3.77}, "thermal_conductivity": {"method": "Calculated by the harmonic theory of Allen and Feldman, in r²SCAN+rVV10 without spin, by our plane-wave PAW DFT code. That relaxed the cell's atoms again at its volume, to 0.003 eV/Å, and found its force constants by perturbation theory, at 500 eV and Γ. They were interpolated to 4×4×4 wavevectors, with the long-ranged forces of the Born charges. A mode's diffusivity sums its couplings to the others by the heat flux, and we gave that sum's delta function a Gaussian's standard deviation of 1.4 meV, which is four spacings of the lower half of the modes. The modes have Bose–Einstein statistics, and the structure is frozen at every temperature. Anharmonicity, the long free paths of sound waves, any electrons' heat and a film's interfaces are left out.", "known_error": "It usually reads low, and it failed its check on films. For about 55 bulk oxide glasses at room temperature, it gave a median 0.8 of the measured value, and 0.65 to 1.1 for eight in ten. About a quarter of those were measured as diffusivities, which we multiplied by our own heat capacities. For 19 oxide and nitride films the median was 0.8 too, but that range was 0.5 to 1.6, and it predicted the changes between one laboratory's films no better than assuming none. In–Zn and In–Ga–Zn oxides read 0.45 to 0.75, and no oxide of Hf or Zr could be checked. Other temperatures are nearly unchecked, and the cold values can be much lower still, as Si₃N₄'s was at 100 K.", "at_300_k_w_per_m_k": 0.799, "along_x_y_and_z_at_300_k_w_per_m_k": [0.749, 0.832, 0.815], "by_temperature_w_per_m_k": {"100 K": 0.407, "150 K": 0.56, "200 K": 0.666, "250 K": 0.742, "300 K": 0.799, "400 K": 0.876, "500 K": 0.923, "600 K": 0.953}}, "dielectric_response": {"method": "Perturbation theory in r²SCAN+rVV10 by our DFT code, on a shifted 2×2×2 mesh, with the ions' part from the harmonic modes at Γ. One soft mode can dominate that part in a cell.", "known_error": "These weren't themselves checked against measurements. In 356 oxide cells both constants were a median 2% above those of a method in VASP, whose static constant erred by about 25% against measured oxides. That one was 1.6 to 1.8 times too high for five of nine films with much La or Zr, and only 0.4 to 0.6 of the four highest measured constants, those of Nb₂O₅, SrTa₂O₆, LaLuO₃ and a bismuth borate.", "electronic_dielectric_constant": 3.25, "static_dielectric_constant": 11.0, "mean_born_charges_e": {"N": -2.32, "O": -2.0, "Si": 3.25, "Y": 3.73}}, "run_times": ["r²SCAN+rVV10 relaxation, perturbation theory with a field and Allen–Feldman sums in our DFT code (99 atoms): 463 s on 16 vCPUs (AMD EPYC)."]}